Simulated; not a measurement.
{"material": "amorphous SiO₂/largely crystalline HfO₂ with an oxide layer of 75% Tl and 25% Lu", "family": "dipole layers between amorphous silica and largely crystalline hafnia", "design": {"dopant": "Tl", "codopant": "Lu", "share": 25}, "added_cations_1e14_per_cm2": {"Lu": 1.81, "Tl": 5.44}, "method": "Learned potentials made this structure. NEP89 quenched the two films, and PET-MAD relaxed them, and then, with every mass set to 25 u, melted the middle of the stack at 5000 K, held it at 3200 K for 4.5 ps, cooled it to 1400 K in 9 ps and then to 100 K, and relaxed it. r²SCAN at 500 eV (PAW, Γ point, dipole correction) then relaxed it for up to 12 steps, towards 0.12 eV/Å. Atoms tagged 0 stayed where the potentials put them, and those tagged 2 moved as one body. The undoped stacks' and crystalline oxides' values were calculated beforehand in the DFT code, with the same PAW files. A threshold shift is the vacuum step of a blank, which is the same stack with a layer of HfO₂, less this stack's.", "check_against_measurements": "This method missed its check: for six elements, differences between mean shifts were 0.32 V off, where 0.25 was allowed and predicting no change gives 0.44. That supports a large change's direction, and not its size. The other quantities are unchecked. No measured shift was compared for Lu. No measured shift was compared for Tl.", "limits": "There is no silicon channel, gate metal or fixed charge, and the layer was put at the interface by hand. The potentials have no explicit long-range electrostatics. PET-MAD's energies favour large dipoles more than r²SCAN's do, so it probably exaggerates differences between layers. The slab's free faces can set its gap. The melt's height is fixed by an assumed volume for each oxide, which the added thickness mostly repeats.", "note": "This is one small glass. Its step scatters from glass to glass by 0.6 to 1.2 V, depending on the layer, so only the mean of many is a prediction. A state's shares are as the DFT code divides it among the atoms, and another division would give other shares.", "zero_of_the_shifts": "The blank only adds HfO₂ to HfO₂, which should shift nothing, yet its vacuum step lies 0.26 ± 0.05 V from that of the stack with no layer, for an unknown cause. So the zero of these shifts is unsure by about that much, and those from the blank were mostly more negative than the measured ones.", "threshold_shift_of_all_cells_V": {"mean": -0.872, "standard_error": 0.071, "cells": 125, "mean_from_the_stack_with_no_layer": -0.607}, "r2SCAN": {"vacuum_step_hafnia_less_silica_eV": -0.886, "slab_gap_eV": 2.928, "highest_filled_state_shares": {"O": 0.56, "Si": 0.03, "Hf": 0.01, "Lu": 0.0, "Tl": 0.4}, "lowest_empty_state_shares": {"O": 0.39, "Si": 0.0, "Hf": 0.58, "Lu": 0.0, "Tl": 0.03}, "threshold_shift_V": -0.542, "largest_force_left_eV_per_angstrom": 0.066, "dopants": {"Lu": {"effective_coordination_number": 5.63, "oxygen_bond_angstrom": 2.251, "share_of_its_oxygens_on_Si": 0.2, "share_of_its_oxygens_on_Hf": 0.9}, "Tl": {"effective_coordination_number": 3.71, "oxygen_bond_angstrom": 2.638, "share_of_its_oxygens_on_Si": 0.6, "share_of_its_oxygens_on_Hf": 0.7}}, "Si_O_Si_bridges": 43, "oxygens_on_one_Si": 10, "O_O_bonds": 0}, "structure_from_the_learned_potentials": {"cell_angstrom": [10.5, 10.5, 29.0], "elements": "O Si Si Si O O O Si O O O Si Si O Si O Si Si Si O Si O O Si O O O Si Si O O O O O Si O O Si O O Si O O O O Si O O Si O O O O Si O Si O O O Si Si O O Si O O O O O O O O O O O O O O O Hf O O O Hf O O O Hf O O Hf O Hf O O O O Hf O O O Hf O O Hf O O Hf Hf Hf O O O Hf O Hf O O O O O Hf Hf Hf Hf O O O Hf Hf O O Hf O O O Hf Hf Hf O Hf O O O Lu O O Tl Tl O Tl Tl Tl Tl O Lu O O", "tags": "00111100000110111001000110100110001110100111110011010100111110001101111012212111111212121221211121122221122121122121221212122111122212221121222111111111111111", "positions_angstrom": [[3.377, 3.662, 5.959], [4.443, 4.417, 6.943], [5.941, 6.641, 9.964], [1.211, 10.334, 14.726], [5.844, 6.66, 13.739], [2.446, 3.944, 10.453], [4.053, 10.207, 8.408], [3.452, 9.07, 7.405], [10.32, 10.194, 5.773], [0.429, 7.787, 7.056], [9.6, 4.135, 7.271], [3.163, 9.271, 12.371], [4.225, 0.437, 9.858], [0.727, 4.237, 5.316], [8.022, 4.641, 9.216], [3.16, 1.611, 9.899], [0.911, 7.454, 11.438], [1.226, 7.245, 8.405], [0.24, 4.218, 8.389], [1.041, 5.958, 12.164], [5.361, 7.169, 6.888], [0.87, 9.965, 8.228], [9.397, 2.346, 5.282], [6.928, 7.375, 12.702], [0.657, 1.685, 9.936], [4.699, 8.564, 6.501], [9.14, 10.465, 9.595], [9.644, 3.925, 5.684], [10.428, 0.563, 8.903], [2.373, 8.137, 11.579], [7.212, 3.212, 9.215], [4.219, 6.012, 6.821], [7.773, 5.666, 7.915], [6.551, 6.678, 5.896], [1.968, 2.362, 10.658], [4.489, 5.892, 10.184], [9.601, 4.306, 9.613], [0.819, 9.331, 6.728], [10.299, 9.569, 14.67], [2.749, 7.837, 8.243], [1.814, 3.294, 6.162], [6.223, 7.66, 11.218], [3.327, 5.935, 13.455], [2.211, 10.047, 13.444], [7.154, 5.57, 10.236], [0.909, 2.659, 13.501], [6.019, 4.172, 6.551], [0.948, 5.666, 8.501], [6.356, 2.494, 10.439], [5.726, 1.074, 9.817], [9.992, 1.498, 7.65], [10.35, 8.253, 12.29], [1.41, 1.772, 5.752], [3.995, 4.336, 10.031], [2.364, 9.515, 6.277], [7.235, 5.285, 6.406], [7.514, 8.726, 13.469], [1.885, 2.177, 12.262], [0.604, 7.626, 9.856], [1.731, 5.652, 13.611], [4.307, 7.107, 14.021], [4.112, 3.984, 8.468], [5.928, 7.349, 8.416], [10.37, 1.303, 6.068], [5.063, 3.424, 10.837], [1.538, 4.085, 14.189], [1.483, 3.366, 7.76], [8.28, 6.51, 12.748], [3.961, 10.121, 11.233], [7.224, 2.176, 11.719], [3.871, 7.441, 15.528], [8.346, 4.826, 5.289], [7.766, 1.482, 15.229], [3.369, 5.48, 21.9], [10.368, 0.229, 21.897], [8.052, 9.159, 18.975], [6.868, 8.007, 21.71], [4.962, 6.652, 20.044], [1.44, 1.622, 20.042], [3.456, 8.936, 19.712], [7.122, 6.625, 17.842], [2.468, 5.497, 17.184], [2.52, 2.266, 17.516], [10.369, 4.006, 23.286], [3.345, 0.239, 18.838], [8.617, 2.712, 23.657], [8.594, 1.287, 20.154], [1.619, 1.342, 22.18], [5.495, 9.249, 19.597], [5.118, 7.964, 23.666], [3.369, 4.004, 23.283], [7.351, 4.012, 17.429], [5.12, 1.341, 22.18], [1.666, 6.636, 20.087], [0.281, 7.471, 17.563], [9.944, 2.869, 13.009], [3.367, 2.753, 21.697], [9.342, 7.886, 13.969], [5.311, 1.622, 20.056], [1.622, 5.152, 23.717], [3.369, 0.226, 21.894], [8.619, 6.598, 22.197], [1.618, 2.712, 23.651], [6.996, 1.612, 18.102], [10.317, 3.247, 19.63], [8.619, 10.408, 23.714], [10.37, 5.482, 21.904], [6.859, 7.572, 19.519], [10.368, 9.261, 23.292], [8.747, 5.566, 17.143], [10.333, 4.82, 18.275], [5.119, 2.711, 23.652], [10.361, 2.757, 21.699], [8.424, 2.421, 16.693], [5.119, 5.151, 23.716], [0.054, 7.689, 19.507], [10.36, 8.008, 21.711], [8.616, 7.965, 23.672], [1.282, 9.285, 19.529], [6.867, 2.755, 21.698], [4.676, 4.021, 19.11], [8.618, 1.345, 22.183], [6.668, 3.276, 19.332], [5.121, 6.593, 22.194], [6.87, 4.004, 23.285], [8.717, 6.84, 20.081], [3.251, 7.694, 18.216], [1.132, 6.671, 14.757], [2.062, 7.407, 16.513], [3.369, 9.26, 23.289], [6.871, 5.48, 21.902], [1.62, 10.407, 23.711], [7.028, 0.223, 19.563], [5.118, 10.407, 23.712], [1.616, 7.965, 23.664], [8.621, 5.153, 23.718], [3.256, 5.617, 19.097], [3.313, 2.378, 19.442], [6.869, 9.259, 23.292], [10.224, 2.081, 17.864], [1.619, 6.594, 22.194], [6.87, 0.227, 21.897], [3.366, 8.005, 21.709], [8.454, 3.909, 19.85], [1.267, 0.445, 18.149], [9.543, 3.99, 15.977], [2.017, 4.034, 19.514], [7.855, 4.017, 13.527], [4.324, 0.674, 16.459], [4.296, 8.542, 13.243], [6.167, 0.835, 13.573], [6.694, 8.458, 16.136], [9.173, 0.569, 12.087], [7.354, 10.29, 8.039], [1.867, 9.818, 16.176], [1.124, 3.815, 16.758], [1.107, 1.517, 14.731], [8.766, 6.823, 15.599]]}, "structure_after_r2SCAN": {"cell_angstrom": [10.5, 10.5, 29.0], "elements": "O Si Si Si O O O Si O O O Si Si O Si O Si Si Si O Si O O Si O O O Si Si O O O O O Si O O Si O O Si O O O O Si O O Si O O O O Si O Si O O O Si Si O O Si O O O O O O O O O O O O O O O Hf O O O Hf O O O Hf O O Hf O Hf O O O O Hf O O O Hf O O Hf O O Hf Hf Hf O O O Hf O Hf O O O O O Hf Hf Hf Hf O O O Hf Hf O O Hf O O O Hf Hf Hf O Hf O O O Lu O O Tl Tl O Tl Tl Tl Tl O Lu O O", "tags": "00111100000110111001000110100110001110100111110011010100111110001101111012212111111212121221211121122221122121122121221212122111122212221121222111111111111111", "positions_angstrom": [[3.377, 3.662, 5.959], [4.443, 4.417, 6.943], [5.966, 6.664, 9.952], [1.25, 10.501, 14.572], [5.91, 6.767, 13.623], [2.454, 4.001, 10.418], [4.053, 10.207, 8.408], [3.452, 9.07, 7.405], [10.32, 10.194, 5.773], [0.429, 7.787, 7.056], [9.6, 4.135, 7.271], [3.191, 9.373, 12.25], [4.24, 0.528, 9.786], [0.727, 4.237, 5.316], [8.036, 4.66, 9.215], [3.159, 1.685, 9.769], [0.946, 7.57, 11.365], [1.226, 7.245, 8.405], [0.24, 4.218, 8.389], [1.116, 6.072, 12.052], [5.361, 7.169, 6.888], [0.87, 9.965, 8.228], [9.397, 2.346, 5.282], [6.993, 7.508, 12.611], [0.67, 1.698, 9.922], [4.699, 8.564, 6.501], [9.149, 10.46, 9.595], [9.644, 3.925, 5.684], [10.428, 0.563, 8.903], [2.406, 8.276, 11.4], [7.214, 3.25, 9.172], [4.219, 6.012, 6.821], [7.773, 5.666, 7.915], [6.551, 6.678, 5.896], [1.993, 2.412, 10.588], [4.519, 5.916, 10.187], [9.608, 4.306, 9.614], [0.819, 9.331, 6.728], [10.342, 9.734, 14.591], [2.749, 7.837, 8.243], [1.814, 3.294, 6.162], [6.275, 7.752, 11.131], [3.39, 6.032, 13.365], [2.23, 10.151, 13.306], [7.173, 5.59, 10.241], [0.967, 2.807, 13.361], [6.019, 4.172, 6.551], [0.948, 5.666, 8.501], [6.365, 2.525, 10.383], [5.737, 1.146, 9.7], [9.992, 1.498, 7.65], [10.446, 8.389, 12.264], [1.41, 1.772, 5.752], [4.013, 4.368, 10.023], [2.364, 9.515, 6.277], [7.235, 5.285, 6.406], [7.532, 8.88, 13.371], [1.981, 2.246, 12.196], [0.547, 7.673, 9.807], [1.788, 5.79, 13.502], [4.376, 7.214, 13.9], [4.112, 3.984, 8.468], [5.928, 7.349, 8.416], [10.37, 1.303, 6.068], [5.073, 3.441, 10.824], [1.586, 4.227, 14.083], [1.483, 3.366, 7.76], [8.369, 6.685, 12.65], [4.012, 10.274, 11.188], [7.236, 2.181, 11.646], [3.957, 7.614, 15.39], [8.346, 4.826, 5.289], [7.931, 1.611, 14.985], [3.336, 5.816, 21.628], [10.335, 0.565, 21.625], [7.973, 9.457, 18.648], [6.835, 8.343, 21.438], [4.952, 6.938, 19.809], [1.404, 1.948, 19.777], [3.415, 9.302, 19.477], [7.001, 6.813, 17.655], [2.467, 5.802, 16.999], [2.476, 2.608, 17.26], [10.336, 4.342, 23.014], [3.325, 0.585, 18.568], [8.584, 3.048, 23.385], [8.528, 1.609, 19.881], [1.585, 1.678, 21.908], [5.448, 9.558, 19.396], [5.085, 8.3, 23.394], [3.336, 4.34, 23.011], [7.21, 4.197, 17.085], [5.087, 1.677, 21.908], [1.634, 6.964, 19.827], [0.352, 7.902, 17.319], [10.042, 3.078, 12.799], [3.334, 3.089, 21.424], [9.374, 8.051, 13.907], [5.277, 1.939, 19.787], [1.589, 5.488, 23.445], [3.335, 0.562, 21.622], [8.585, 6.934, 21.925], [1.585, 3.048, 23.379], [6.929, 1.843, 17.809], [10.313, 3.576, 19.364], [8.586, 10.745, 23.442], [10.336, 5.818, 21.632], [6.818, 7.87, 19.264], [10.334, 9.597, 23.02], [8.625, 5.724, 16.995], [10.336, 5.175, 18.025], [5.086, 3.047, 23.38], [10.328, 3.093, 21.427], [8.414, 2.616, 16.467], [5.086, 5.487, 23.444], [0.04, 8.023, 19.238], [10.326, 8.344, 21.439], [8.583, 8.302, 23.4], [1.262, 9.633, 19.313], [6.834, 3.091, 21.425], [4.635, 4.319, 18.829], [8.585, 1.681, 21.91], [6.601, 3.552, 19.008], [5.088, 6.929, 21.922], [6.837, 4.34, 23.013], [8.692, 7.17, 19.804], [3.269, 8.018, 18.012], [1.172, 6.814, 14.627], [2.113, 7.719, 16.324], [3.336, 9.596, 23.017], [6.838, 5.816, 21.63], [1.587, 10.743, 23.439], [6.976, 0.51, 19.301], [5.084, 10.743, 23.44], [1.583, 8.301, 23.392], [8.587, 5.489, 23.446], [3.248, 5.936, 18.883], [3.281, 2.7, 19.18], [6.836, 9.595, 23.02], [10.207, 2.381, 17.64], [1.586, 6.93, 21.922], [6.836, 0.563, 21.625], [3.333, 8.341, 21.437], [8.406, 4.229, 19.438], [1.251, 0.76, 17.887], [9.482, 4.223, 15.776], [1.982, 4.353, 19.286], [7.905, 4.144, 13.342], [4.281, 1.122, 16.176], [4.325, 8.618, 13.084], [6.209, 0.841, 13.466], [6.601, 8.713, 15.983], [9.246, 0.711, 12.062], [7.384, 10.181, 8.053], [1.967, 10.045, 15.997], [1.115, 4.161, 16.511], [1.118, 1.668, 14.582], [8.755, 7.035, 15.52]]}, "run_times": ["melt and quench of 2 cells with the learned potential PET-MAD, 64 runs (158 atoms): 1,978 to 5,809 s each on 4 vCPUs (AMD EPYC, Intel Xeon).", "r²SCAN relaxation, 126 runs (158 atoms): 113 to 1,008 s each on 16 vCPUs (AMD EPYC, Intel Xeon).", "HSE06 single point, 3 runs (158 atoms): 393 to 486 s each on 16 vCPUs (AMD EPYC)."]}